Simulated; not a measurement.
{"formula": "MgPd5P", "space_group": "P4/mmm", "property": "barrier to an atom's migration", "of": {"atom": "Mg", "mechanism": "interstitial", "path": "the easiest"}, "method": {"name": "r²SCAN in a supercell, on paths from nudged elastic bands in the learned potential PET-MAD", "program": "The DFT code, with UPET 0.3.1 and ASE 3.30 for the paths", "known_error": ""}, "notes": ["The barrier is the least energy, above the lowest form of one isolated interstitial, at which the hops that were found join into an endless path. The energy to make the interstitial, its binding to other defects, and zero-point motion are left out.", "The supercell has 56 atoms and repeats every 10.4 Å, with the crystal's lattice held. The interstitial is neutral, since the crystal is a metal.", "The potential's own figures, the hops' lengths and the size corrections come from structures that the learned potential PET-MAD relaxed and DFT didn't. The potential was trained on r²SCAN.", "Each energy has its own size correction, for the strain between the defect and its periodic copies, which the potential finds in a cell of 224 atoms.", "The search follows a limited number of forms and hops, and can miss a lower path.", "Fixed settings of the search for hops, unless a run says otherwise: BFGS relaxes the defect's forms to 0.015 eV/Å or for 150 steps, whichever comes first. Each hop is first relaxed halfway along, in up to 5 of the roomiest ways past the atoms in between. Only hops that may bear on a barrier, and a few more, get a band, by one of those ways. Another way gets one only if its middle lies below that band's top, so a lower way can be missed. A band starts with 5 to 9 images between its ends, and has springs of 1 eV/Å² and the improved tangent. FIRE moves it to 0.3 eV/Å or for 25 steps, and then, with its top image climbing and looser limits for the others, to 0.04 eV/Å or for 80 steps. A band that passes a resting place is split there. A top image that hasn't settled is then moved on its own, by BFGS. A hop is given up if its ends relax to other places, if over 0.12 eV/Å is left on its top image, or if an atom jumps over 2.2 Å between images. In a larger cell BFGS relaxes each form and saddle to 0.01 eV/Å or for 110 steps, with a saddle kept from moving along its unstable mode, or along its band if none is found. It counts as lost there if its fastest atom's distance to one of its 4 nearest neighbours changes by over 0.3 Å. Any band still running 120 minutes into the search is stopped, and so is any relaxation at 180 minutes.", "Fixed settings of the denser bands in PET-MAD: up to 12 hops that still have no saddle, and may decide the easiest path or the barrier that was asked for, get such bands from two starts, and keep the lower. Those have 7 to 35 images between their ends, whatever number the run has set, and springs of 5 eV/Å². FIRE moves them whole for up to 250 steps, and only then do their top images climb, by BFGS. They are given up 220 minutes into the search, and in this potential the search's other two limits on time are 180 minutes longer than usual.", "Fixed settings of DFT's correction of a hop: it takes up to 10 quasi-Newton steps, which start from the potential's force constants and move no atom over 0.2 Å. They end once the next is predicted to change the energy by under 0.02 eV, or 0.06 after the last that is allowed, and that change is added. A saddle whose first forces reach 0.15 eV/Å (rms) is also tested by a step off it, if any step is left."], "structure": {"cell": {"a": 3.907, "c": 6.91}, "sites": [["Mg", "1a", 0, 0, 0], ["Pd", "1c", 0.5, 0.5, 0], ["Pd", "4i", 0, 0.5, 0.2962], ["P", "1d", 0.5, 0.5, 0.5]], "relaxed_in": "r²SCAN", "starting_structure": "a calculated one from the Materials Project"}, "values": {"barrier_eV": 2.07, "path_crosses_the_crystal": "in the ab plane", "hops_calculated_in_DFT": [{"between": "form A and form B", "length_Å": 2.4, "direction": "along ⟨201⟩", "saddle_above_the_lowest_form_eV": 2.07}], "neighbours_of_the_moving_atom": {"at_the_limiting_saddle": "3 Pd at 2.39 Å and 2 P at 2.61 Å", "nearest_other_atom_there": "Mg at 2.80 Å"}, "size_correction_in_the_barrier_eV": -0.17, "by_the_learned_potential_alone": {"barrier_eV": 1.82, "energies_along_the_limiting_hop_without_size_correction_eV": [0.0, 0.18, 0.89, 1.63, 2.0, 1.85, 1.72], "limiting_hop_bows_by_Å": 0.0}}, "ground_state": {"method": "r²SCAN", "program": "dft", "energy_above_hull_meV_per_atom": 0, "magnetic_order": "none"}, "notes_on_the_results": {"notes": ["As the potential relaxes it, without DFT, the interstitial can rest in several forms. Form A is at (0.00, 0.00, 0.50), with 8 Pd at 2.51 Å and 4 P at 2.81 Å. Form B, which is 1.66 eV higher, is at (0.00, 0.45, 0.26), with 5 Pd at 2.40 to 2.64 Å, 2 P at 2.71 Å and 2 Mg at 2.73 to 2.94 Å (1 atom of Pd has moved 2.1 Å).", "For the interstitial, DFT's energy is that of a structure which the potential relaxed and DFT didn't, since DFT's forces on it were already small. As the potential relaxes it, form B has equivalent places 0.4 Å apart, which the search counts as one. No saddle was sought for the step between them, so if the path needs that step, the barrier may be higher.", "On the potential's interstitial and saddle, r²SCAN found forces of 0.06 eV/Å (rms). Relaxing the saddle in r²SCAN moved atoms by up to 0.11 Å. That took 1 step for the saddle.", "Of 15 candidate hops, the potential has a finished band for 11. The search dropped 3 of the 15 beforehand, for lying over about 5 eV halfway or for sliding to another resting place. With no correction for the cell's size, it has the limiting hop's top at 2.00 eV. The lowest hops that this calculation left to the potential are one from form B to form B, in which 2 atoms move together, by 2.51 and 2.51 Å, with its top at 3.08 eV; another from form B to form B, in which 2 atoms move together, by 2.51 and 2.51 Å, at 3.08 eV; one from form A to form A, in which 2 atoms move together, by 3.46 and 3.45 Å, at 3.09 eV. Those with no finished band include one from form B to form B, of 3.63 Å in the bc plane, whose roughly relaxed middle lies at 3.78 eV.", "Joining hops into one network in all three directions takes 2.81 eV, by a calculation that rests partly on structures which only the potential relaxed.", "In the supercell the potential has 2.00 eV for the saddle that limits its own easiest path, and on the same structures, with no atom moved, a second potential, PET-OMat, has 2.14 eV."]}, "run_times": {"this_property": ["The learned potential PET-MAD, relaxations and nudged elastic bands for an interstitial's hops, then single points of the smaller cell in PET-OMat (57 atoms, at least 11 paths, minima and saddles relaxed again with 225 atoms): 1.8 h on 16 vCPUs (AMD EPYC).", "The learned potential PET-MAD, finite-difference Hessian to precondition DFT's steps, 2 runs (57 atoms): 48 to 49 s each on 4 vCPUs (AMD EPYC).", "r²SCAN single point, 2 runs (57 atoms, 75 k-points): 41 s to 2.1 min each on 16 vCPUs (AMD EPYC).", "r²SCAN single point (57 atoms, 75 k-points): 96 s on 16 vCPUs (AMD EPYC).", "Together these used 30 vCPU-hours."]}}